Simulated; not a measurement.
{"formula": "NiTiO3", "space_group": "P1", "property": "band gap and magnetic moments under pressure", "method": {"name": "r²SCAN+U (U = 2.4 eV on Ni and 1.4 eV on Ti), from cells of slightly less and more volume with the shape and atoms relaxed, at 0 K", "program": "dft", "known_error": "In our tests of r²SCAN on nine mostly stiff crystals without moments, the gap's dE/d ln V was on average 1.0 eV from the measured one and its dE/dP 7 meV per GPa, though a soft crystal's error per GPa can be many times that, and those tests say nothing of a magnet's slopes."}, "notes": ["The remaining notes are on the crystal's structure and ground state.", "In our tests on oxides of divalent Mn or Ni, the gap in r²SCAN with a U was mostly too narrow, by up to 1.8 eV.", "r²SCAN+U can choose the wrong magnetic order, or give one to a crystal that really has none."], "caution": "The crystal's structure or ground state is in some doubt; see the notes after the results.", "values": {"gap_slope_with_pressure_meV_per_GPa": -20.6, "gap_slope_with_log_volume_eV": 4.07, "least_direct_gap_slope_with_log_volume_eV": 4.18, "log_moment_slope_with_log_volume": 0.07, "hydrostatic_bulk_modulus_GPa": 198}, "structure": {"cell": {"a": 5.04, "b": 5.444, "c": 20.919, "alpha": 85.65, "beta": 89.91, "gamma": 62.5}, "sites": [["Ni", "1a", 0, 0, 0], ["Ni", "1a", 0.0188, 0.9623, 0.8604], ["Ni", "1a", 0.191, 0.6106, 0.5968], ["Ni", "1a", 0.2122, 0.5661, 0.4592], ["Ni", "1a", 0.3965, 0.2034, 0.1997], ["Ni", "1a", 0.4146, 0.1657, 0.0593], ["Ni", "1a", 0.6234, 0.7645, 0.6554], ["Ni", "1a", 0.7966, 0.4018, 0.4004], ["Ni", "1a", 0.8147, 0.3651, 0.2598], ["Ni", "1a", 0.9055, 0.1942, 0.6983], ["Ti", "1a", 0.1027, 0.7888, 0.3014], ["Ti", "1a", 0.1075, 0.782, 0.1593], ["Ti", "1a", 0.3105, 0.38, 0.9002], ["Ti", "1a", 0.3345, 0.3662, 0.7528], ["Ti", "1a", 0.4986, 0.9929, 0.5004], ["Ti", "1a", 0.5057, 0.9813, 0.3589], ["Ti", "1a", 0.6115, 0.7944, 0.7957], ["Ti", "1a", 0.7061, 0.5767, 0.9606], ["Ti", "1a", 0.7044, 0.5901, 0.1019], ["Ti", "1a", 0.9024, 0.1807, 0.5617], ["O", "1a", 0.0526, 0.2762, 0.4831], ["O", "1a", 0.0773, 0.5593, 0.2399], ["O", "1a", 0.0935, 0.1343, 0.3386], ["O", "1a", 0.1156, 0.4339, 0.1178], ["O", "1a", 0.1325, 0.0155, 0.2156], ["O", "1a", 0.1594, 0.2913, 0.9748], ["O", "1a", 0.2546, 0.877, 0.0827], ["O", "1a", 0.2883, 0.142, 0.844], ["O", "1a", 0.297, 0.7292, 0.9398], ["O", "1a", 0.3484, 0.02, 0.724], ["O", "1a", 0.3572, 0.6098, 0.8167], ["O", "1a", 0.3607, 0.8898, 0.5748], ["O", "1a", 0.4428, 0.4907, 0.6824], ["O", "1a", 0.4758, 0.7599, 0.4396], ["O", "1a", 0.4937, 0.338, 0.5383], ["O", "1a", 0.5137, 0.634, 0.3177], ["O", "1a", 0.5298, 0.2162, 0.4151], ["O", "1a", 0.5599, 0.4902, 0.1751], ["O", "1a", 0.653, 0.0771, 0.2822], ["O", "1a", 0.679, 0.3587, 0.0404], ["O", "1a", 0.6953, 0.9346, 0.1385], ["O", "1a", 0.7175, 0.2273, 0.9194], ["O", "1a", 0.7329, 0.8137, 0.0156], ["O", "1a", 0.7525, 0.0766, 0.7812], ["O", "1a", 0.8485, 0.6719, 0.8801], ["O", "1a", 0.8745, 0.9502, 0.637], ["O", "1a", 0.898, 0.5393, 0.7472], ["O", "1a", 0.9112, 0.8371, 0.5161], ["O", "1a", 0.9395, 0.4163, 0.6167], ["O", "1a", 0.958, 0.6897, 0.3746]], "relaxed_in": "r²SCAN+U (U = 2.4 eV on Ni and 1.4 eV on Ti)", "starting_structure": "a calculated one from the Materials Project"}, "ground_state": {"method": "r²SCAN+U", "program": "dft", "energy_above_hull_meV_per_atom": 17, "band_gap_eV": 2.01, "magnetic_order": "ferrimagnetic", "kind_of_order_is_decided_in_this_method": false}, "notes_on_the_results": {"notes": ["With 2% less and more volume (steps of 0.02 in ln V), and the shape and atoms relaxed, in the same magnetic order, the pressure changes by +4.14 and −3.77 GPa, which is a bulk modulus of 198 GPa. Each 1% of volume changes a by 0.27%, b by 0.38% and c by 0.31%, and the angles too.", "The r²SCAN+U gap changes by −80 meV when squeezed and by +82 meV when stretched, so dE/d ln V is 4.07 eV and dE/dP is −20.6 meV per GPa.", "The least direct gap changes by −83 meV when squeezed and by +85 meV when stretched, so its dE/d ln V is 4.18 eV and its dE/dP is −21.1 meV per GPa.", "The integral of the spin density's size, which is 0.39 μB per atom, changes by −0.15% when squeezed and by +0.14% when stretched, so d ln m/d ln V is 0.07.", "The remaining notes are on the crystal's structure and ground state.", "The crystal lies 17 meV per atom above another structure of this formula, a measured one (COD 9007389) in space group R-3.", "The magnetic order is undecided, since the lowest states are too close to rank with confidence. Its opposed Ni moments are equal, as in an antiferromagnet, and it counts as ferrimagnetic only because no symmetry relates their sites."]}, "run_times": {"this_property": ["r²SCAN+U relaxation in a fixed cell, 9 runs (50 atoms, 84 k-points, spin-polarised): from 7.2 min (4 steps) to 24 min (8 steps) on 16 vCPUs (Intel Xeon), summing to 2.6 h.", "r²SCAN+U single point with band energies, 3 runs (50 atoms, 84 k-points, bands at 52 k-points, spin-polarised): 3.2 to 5.2 min each on 16 vCPUs (Intel Xeon), summing to 12 min.", "Together these used 45 vCPU-hours."]}}